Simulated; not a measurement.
{"formula": "PbAlO(BO3)", "space_group": "Pnma", "property": "the elastic constants, and the bulk, shear and Young's moduli, in a hybrid", "method": {"name": "small strains in a hybrid, starting from the crystal as relaxed in B3LYP", "program": "dft", "run_in": "B3LYP", "as_run": ["The DFT code strained the relaxed crystal in B3LYP. Its stresses are corrected for a coarse k-mesh by runs of r²SCAN."], "by_quantity": ["bulk modulus: B3LYP, Hill's mean"], "in_general": "The crystal is strained slightly along each independent direction, in the hybrid that relaxed it and its own magnetic order. Each cell's atoms are relaxed on a coarse k-mesh, and r²SCAN's change of stress on a fine one corrects for that, except in a magnetic or correlated insulator, or where a strain nearly closes r²SCAN's gap. The moduli are Hill's means at 0 K. The DFT code relaxes the crystal and each strained cell's atoms, and gives the stresses. Our own scripts combine them and fit the constants."}, "notes": ["The DFT code strained the relaxed crystal in B3LYP. Its stresses are corrected for a coarse k-mesh by runs of r²SCAN."], "caution": "Some of these results are doubtful; see the notes after them.", "structure": {"cell": {"a": 7.235, "b": 5.805, "c": 8.059}, "sites": [["Pb", "4c", 0.0831, 0.25, 0.3606], ["Al", "4a", 0, 0, 0], ["B", "4c", 0.2704, 0.25, 0.7557], ["O", "4c", 0.1621, 0.25, 0.8959], ["O", "4c", 0.4089, 0.25, 0.3889], ["O", "8d", 0.1722, 0.5461, 0.1836]], "relaxed_in": "B3LYP", "starting_structure": "a measured one from the Crystallography Open Database"}, "values": {"bulk_modulus_in_GPa": 76, "shear_modulus_in_GPa": 48, "Young's_modulus_in_GPa": 118}, "notes_on_the_results": {"notes": ["Elastic constants in GPa (atoms relaxed under strains of about 1%, x along a and y in the plane of a and b): C₁₁ = 76.4, C₁₂ = 32.7, C₁₃ = 71.9, C₂₂ = 225, C₂₃ = 60.3, C₃₃ = 130, C₄₄ = 77.9, C₅₅ = 67.9, C₆₆ = 55.0.", "A polycrystal, by Hill's mean: bulk modulus 76.5 GPa, shear modulus 47.6 GPa, Young's modulus 118 GPa, Poisson's ratio 0.24. The crystal is so anisotropic that the mean is only a rough guide, since Reuss's and Voigt's bounds put the shear modulus between 37.1 and 58.0 GPa.", "Held at B3LYP's lattice and not its own, and with its atoms relaxed, r²SCAN gives a bulk modulus of 71.8 GPa and a shear modulus of 49.1 GPa."]}, "run_times": {"this_calculation": ["r²SCAN relaxation in a fixed cell for the elastic constants, 7 runs (28 atoms, 60 k-points): from 13 s (5 steps) to 35 s (6 steps) on 16 vCPUs, summing to 2.5 min.", "B3LYP relaxation in a fixed cell for the elastic constants, 6 runs (28 atoms, 12 k-points): from 15 s to 34 s (both of those: 4 steps) on 16 vCPUs, summing to 2.4 min.", "r²SCAN single point for the elastic constants, 6 runs (28 atoms, 12 k-points): 9 to 11 s each on 4 vCPUs (AMD EPYC), summing to 60 s.", "r²SCAN single point for the elastic constants, 6 runs (28 atoms, 60 k-points): 5 to 9 s each on 16 vCPUs, summing to 43 s.", "Together these used 94 vCPU-minutes."]}}